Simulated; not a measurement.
{"formula": "TlAsSe2", "space_group": "P2_1/c", "property": "relaxed structure and ground state", "method": {"name": "revPBE", "program": "dft", "in_general": "The crystal is relaxed with density functional theory in a plane-wave PAW code, using revPBE, a GGA functional, with spin. DFT starts from a learned potential's guess (PET-MAD or PET-OMat) where that lies near the starting structure, and from the starting structure too where the guess goes far. A few collinear magnetic orders are tried wherever a moment survives, and the relaxation keeps the starting symmetry unless such an order lowers it. All this is at 0 K, for perfectly ordered crystals, without zero-point energy, spin–orbit coupling, a Hubbard U or long-range dispersion forces.", "caveats": ["Spin–orbit coupling, which is left out, may narrow this gap. In our tests on 202 insulators with thallium, pooled over methods from PBE and r²SCAN to hybrids and G₀W₀, it took 0.15 eV off the gap in the median, and up to 1.0."]}, "values": {"volume_Å3_per_atom": 42.63, "density_g_per_cm3": 4.26, "formation_energy_eV_per_atom": -0.24, "band_gap_eV": 1.53, "least_direct_gap_eV": 1.53, "magnetic_order": "none"}, "structure": {"cell": {"a": 6.676, "b": 32.795, "c": 13.49, "beta": 112.51}, "sites": [["Tl", "4e", 0.2367, 0.1939, 0.2822], ["Tl", "4e", 0.1393, 0.559, 0.6299], ["Tl", "4e", 0.1522, 0.0612, 0.6293], ["Tl", "4e", 0.4584, 0.1812, 0.9999], ["As", "4e", 0.0356, 0.7341, -0.0178], ["As", "4e", 0.1617, 0.7082, 0.7421], ["As", "4e", 0.4071, 0.5292, 0.3553], ["As", "4e", 0.4064, 0.03, 0.3628], ["Se", "4e", -0.2016, 0.7114, 0.7334], ["Se", "4e", -0.0039, 0.6938, 0.4712], ["Se", "4e", 0.2323, 0.0358, 0.1543], ["Se", "4e", 0.2355, 0.5353, 0.1499], ["Se", "4e", 0.3669, 0.0418, 0.8832], ["Se", "4e", 0.3619, 0.5411, 0.8891], ["Se", "4e", 0.6399, 0.2213, 0.5609], ["Se", "4e", 0.2318, 0.7234, 0.1836]], "relaxed_in": "revPBE", "starting_structure": "a measured one from the Crystallography Open Database", "before_relaxation": {"space_group": "P2_1/c", "cell": {"a": 6.243, "b": 23.633, "c": 12.356, "beta": 106.66}, "sites": [["Tl", "4e", 0.0498, 0.1782, 0.2779], ["Tl", "4e", 0.1452, 0.5642, 0.6038], ["Tl", "4e", 0.152, 0.0743, 0.6166], ["Tl", "4e", 0.3366, 0.1716, 0.9951], ["As", "4e", 0.2152, 0.7027, 0.0051], ["As", "4e", 0.3765, 0.6894, 0.7474], ["As", "4e", 0.4101, 0.554, 0.3598], ["As", "4e", 0.4202, 0.0562, 0.3914], ["Se", "4e", 0.0105, 0.6903, 0.7627], ["Se", "4e", 0.1473, 0.6957, 0.4812], ["Se", "4e", 0.2256, 0.065, 0.1639], ["Se", "4e", 0.2292, 0.5674, 0.1479], ["Se", "4e", 0.3398, 0.0442, 0.8714], ["Se", "4e", 0.345, 0.5416, 0.885], ["Se", "4e", 0.4364, 0.1938, 0.5487], ["Se", "4e", 0.4432, 0.7148, 0.2196]]}}, "measured": ["The calculation began from the structure of COD 8100311 (Wacker and Kutoglu, Zeitschrift für Kristallographie - New Crystal Structures, 2003, doi:10.1524/ncrs.2003.218.1.7)."], "notes_on_the_results": {"notes": ["Relaxed TlAsSe₂: space group P2_1/c, 64 atoms in the primitive cell, 42.63 Å³ per atom, 4.26 g/cm³", "Neighbours: Tl1 and Tl4 have 4 Se at 3.11 to 3.53 Å [TlSe₄, all to one side, with angles of 67 to 161°; more Se from 3.80 Å]. Tl2 and Tl3 have 5 Se at 3.16 to 3.76 Å. As1, As2 and As3 have 3 Se at 2.38 to 2.57 Å [AsSe₃ trigonal pyramid]. As4 has 3 Se (1 at 2.39, 1 at 2.47 and 1 at 2.61 Å) [AsSe₃ trigonal pyramid]. Se1 has 1 As at 2.39 Å and 2 Tl at 3.11 Å. Se2, Se5 and Se6 have 1 As at 2.38 to 2.39 Å and 3 Tl at 3.17 to 3.53 Å. Se3 and Se4 have 2 As at 2.47 to 2.61 Å (91° apart) and 2 Tl (1 at 3.16 to 3.21 and 1 at 3.76 Å). Se7 has 2 As at 2.48 and 2.51 Å (97° apart) and 1 Tl at 3.41 Å. Se8 has 2 As at 2.48 and 2.55 Å (98° apart) and 2 Tl at 3.47 and 3.53 Å. The shortest Tl–As distance is 4.08 Å.", "The strongest bonds, judged by their lengths, form layers and chains, and the shortest contact between those is As–Se at 3.12 Å. That joins two of one kind of part, and not parts of different kinds.", "DFT ends in this structure from the starting structure. From a learned potential's guess it ends with 64 of the 64 atoms over 0.15 Å from their places here, by up to 0.87 Å for Tl, in a cell that is strained by up to 9%. That is 39 meV lower for all 64 atoms together.", "Formation energy: −0.240 eV per atom, from hcp Tl (space group P6_3/mmc), grey As (space group R-3m) and trigonal Se (space group P3_121).", "Magnetism: no moments survive from a start with parallel spins.", "Band gap (revPBE): 1.53 eV, direct, at the zone-boundary point k = (0.5, 0, 0). Spin–orbit coupling, which is left out, may narrow this gap. In our tests on 202 insulators with thallium, pooled over methods from PBE and r²SCAN to hybrids and G₀W₀, it took 0.15 eV off the gap in the median, and up to 1.0. Here k is in the reciprocal axes of the conventional cell."]}, "run_times": {"this_calculation": ["The learned potential PET-MAD, first guess at the structure, which DFT may not use (64 atoms): 17 s on 4 vCPUs (Intel Xeon).", "revPBE single point, 2 runs (64 atoms, 8 k-points, spin-polarised): 46 to 59 s each on 16 vCPUs (AMD EPYC).", "revPBE relaxation, 8 runs (64 atoms): from 29 s (6 k-points, 2 steps) to 5.8 min (6 k-points, 8 steps) on 16 vCPUs, summing to 24 min.", "revPBE single point with band energies, 2 runs (64 atoms, 6 k-points): 2.1 min (bands at 30 k-points) and 3.6 min (bands at 41 k-points) on 16 vCPUs (Intel Xeon).", "Together these used 8.3 vCPU-hours."]}}